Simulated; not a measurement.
{"formula": "LaPdCuGe2", "space_group": "P4/nmm", "property": "electric field gradients and quadrupole couplings", "method": {"name": "r²SCAN", "program": "our DFT code", "known_error": "In our tests on 74 crystals, 83 quadrupole couplings of various elements lay typically 10% from the measured ones, and within 25% four times in five, though small ones can be far off."}, "notes": ["The gradients are for atoms at rest. Vzz is the tensor's principal value of largest size. A coupling is the size of eQVzz/h, for the isotope's tabulated quadrupole moment Q (Stone, IAEA, INDC(NDS)-0833, 2021). A site's number counts its element's sites in the structure's order.", "The gradient at Pd is what is left of large parts that cancel. In our repeats of gradients over 0.3 × 10²¹ V/m² that passed our other checks, our DFT code's and VASP's sizes differed by over a quarter at 3 of 36 sites of Pd and 12 of 55 of Pt."], "caution": "Some of these results are doubtful; see the notes after them.", "structure": {"origin_choice": 2, "cell": {"a": 4.298, "c": 10.229}, "sites": [["La", "2c", 0.25, 0.25, 0.2424], ["Pd", "2c", 0.25, 0.25, 0.6293], ["Cu", "2a", 0.75, 0.25, 0], ["Ge", "2b", 0.75, 0.25, 0.5], ["Ge", "2c", 0.25, 0.25, 0.8753]], "relaxed_in": "r²SCAN", "starting_structure": "a calculated one from the Open Quantum Materials Database"}, "values": {"sites": {"La": {"Vzz_1e21_V_per_m2": 6.31, "asymmetry": 0.0, "isotope": "139La", "quadrupole_coupling_size_MHz": 31.4, "highest_NQR_line_MHz": 6.74}, "Pd": {"Vzz_1e21_V_per_m2": -2.13, "asymmetry": 0.0, "isotope": "105Pd", "quadrupole_coupling_size_MHz": 34.0, "highest_NQR_line_MHz": 10.2}, "Cu": {"Vzz_1e21_V_per_m2": -1.34, "asymmetry": 0.0, "Vzz_axis": "along c", "isotope": "63Cu", "quadrupole_coupling_size_MHz": 7.11, "highest_NQR_line_MHz": 3.55}, "Ge1": {"Vzz_1e21_V_per_m2": -9.95, "asymmetry": 0.0, "isotope": "73Ge", "quadrupole_coupling_size_MHz": 47.1, "highest_NQR_line_MHz": 7.86}, "Ge2": {"Vzz_1e21_V_per_m2": 2.61, "asymmetry": 0.0, "isotope": "73Ge", "quadrupole_coupling_size_MHz": 12.4, "highest_NQR_line_MHz": 2.06}}}, "ground_state": {"method": "r²SCAN", "program": "our DFT code", "energy_above_hull_meV_per_atom": 21, "magnetic_order": "none"}, "notes_on_the_results": {"notes": ["By Löwdin's projections, Cu's d orbitals hold 9.69 electrons, and dxy + dx²−y² − (dxz + dyz)/2 − dz² is +0.01, with z along the axis of Vzz. These counts move charge from anions to cations, so they compare only between sites with like neighbours, and to about 0.03 electron. A positive imbalance makes Vzz more positive, but uneven p orbitals, which aren't counted, often outweigh it.", "At La, Pd, Ge1 and Ge2, a coarser mesh of k-points may change the gradient by up to a quarter, or by 0.04 × 10²¹ V/m² where it is small."]}, "run_times": {"this_property": ["Our DFT code, r²SCAN single point with electric field gradients (10 atoms, 2,048 k-points): 35 s on 16 vCPUs (Intel Xeon).", "Our DFT code, r²SCAN single point with electric field gradients (10 atoms, 968 k-points): 63 s on 4 vCPUs (Intel Xeon).", "Our DFT code, r²SCAN single point (10 atoms, 486 k-points): 49 s on 4 vCPUs (Intel Xeon).", "Together these used 17 vCPU-minutes."]}}